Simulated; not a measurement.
{"formula": "K4InNp3Se8", "space_group": "R-3m", "property": "electric field gradients and quadrupole couplings", "method": {"name": "r²SCAN+rVV10", "program": "dft", "known_error": "In our tests on 74 crystals, none a known magnet or with a U, 83 quadrupole couplings lay typically 10% from the measured ones, but small ones can be far off, and in four salts with nearly degenerate d orbitals Fe's Mössbauer splittings were mostly 1.6 to 3 times too large."}, "notes": ["The gradients are for atoms at rest. Vzz is the tensor's principal value of largest size. A coupling is the size of eQVzz/h, for the isotope's tabulated quadrupole moment Q (Stone, IAEA, INDC(NDS)-0833, 2021). A site's number counts its element's sites in the structure's order.", "Spin–orbit coupling is left out, which can move the gradients at and beside In and Np. In our tests it moved some heavy elements' by next to nothing, and Bi's in Bi₂Se₃ by over half.", "The gradients are those of the magnetic state, whose order, uneven filling of the orbitals or slight distortion can give a site a gradient or an asymmetry that the structure's symmetry forbids. Where it makes a site's atoms differ, the largest is given. An NQR line leaves out the hyperfine field of that order, which would split it.", "The remaining notes are on the crystal's structure and ground state.", "A partly filled 5f shell has several states in r²SCAN, and a calculation can end in one that is up to 0.1 eV per atom above the lowest, with another gap and another ranking of the magnetic orders.", "The ground state's moments on neptunium are the spins alone, without the orbital moments that spin–orbit coupling brings. The real moments on neptunium, and their order, may be quite different, or they may vanish.", "r²SCAN puts the filled 5f levels of neptunium too high and the empty ones too low, which can close a gap, and then makes its magnetic order unreliable.", "r²SCAN+rVV10 can give a metal moments that are too large, or that the real one lacks, and can choose the wrong order."], "caution": "The crystal's structure or ground state is in some doubt; see the notes after the results.", "values": {"sites": {"K1": {"Vzz_1e21_V_per_m2": -1.05, "asymmetry": 0.0, "isotope": "39K", "quadrupole_coupling_size_MHz": 1.53, "highest_NQR_line_MHz": 0.767}, "K2": {"Vzz_1e21_V_per_m2": -1.35, "asymmetry": 0.21, "isotope": "39K", "quadrupole_coupling_size_MHz": 1.97, "highest_NQR_line_MHz": 0.992}, "In": {"Vzz_1e21_V_per_m2": -0.49, "asymmetry": 0.0, "Vzz_axis": "along c", "isotope": "115In", "quadrupole_coupling_size_MHz": 9.08, "highest_NQR_line_MHz": 1.51}, "Np": {"Vzz_1e21_V_per_m2": null}, "Se1": {"Vzz_1e21_V_per_m2": 0.04}, "Se2": {"Vzz_1e21_V_per_m2": 14.4, "asymmetry": 0.01}}}, "structure": {"cell": {"a": 8.525, "c": 22.619}, "sites": [["K", "3a", 0, 0, 0], ["K", "9e", 0.5, 0, 0], ["In", "3b", 0, 0, 0.5], ["Np", "9d", 0.5, 0, 0.5], ["Se", "6c", 0, 0, 0.2379], ["Se", "18h", 0.1719, 0.8281, 0.0974]], "relaxed_in": "r²SCAN+rVV10", "starting_structure": "a calculated one from the Alexandria database"}, "ground_state": {"method": "r²SCAN+rVV10", "program": "dft", "energy_above_hull_meV_per_atom": 35, "magnetic_order": "ferromagnetic", "kind_of_order_is_decided_in_this_method": false}, "notes_on_the_results": {"notes": ["In 10²¹ V/m², Vzz comes out as +12.8 (asymmetry 0.58) at Np. That isn't given as a value, since the f shell may be partly filled, and this calculation can't be relied on for which of its orbitals are filled.", "By Löwdin's projections, In's p orbital along the axis of Vzz holds 0.53 electrons, and the two across it 0.50 each on average. These counts move charge from anions to cations, so they compare only between sites with like neighbours, and to about 0.03 electron. In our tests an imbalance of under 0.2 electron followed the gradient poorly.", "At K1, K2, Se1 and Se2, a coarser mesh of k-points may change the gradient by up to a quarter, or by 0.04 × 10²¹ V/m² where it is small.", "At Se1 the asymmetry comes out as 0.00. Only Vzz is given as a value, and it shows only that the gradient is near zero, since in a metal so small a one may be mostly the k-mesh's noise.", "The remaining notes are on the crystal's structure and ground state.", "The magnetic order is undecided, since the lowest states are too close to rank with confidence.", "The ground state's bands, in r²SCAN+rVV10, touch or overlap only slightly, and that functional can close a real gap.", "Spin–orbit coupling takes the ground state's density of states at the Fermi level from 0.11 to 0.24 per eV per atom."]}, "run_times": {"this_property": ["r²SCAN+rVV10 single point with electric field gradients, 2 runs (16 atoms, spin-polarised): 5.9 min (6×6×6 k-mesh) and 29 min (432 k-points) on 16 vCPUs.", "r²SCAN+rVV10 single point, with its SCF unconverged (16 atoms, 8×8×8 k-mesh, spin-polarised): 6.7 min on 16 vCPUs (Intel Xeon).", "r²SCAN+rVV10 single point (16 atoms, 8×8×8 k-mesh, spin-polarised): 8.8 min on 32 vCPUs (AMD EPYC).", "Together these used 16 vCPU-hours."]}}